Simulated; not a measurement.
{"material": "Fm-3m LaH₂(111) on Fm-3m Pt(110)", "family": "joints between two conductors", "design": {"substrate": "Pt", "film": "LaH2", "fit": 1}, "method": "Our DFT code. r²SCAN+rVV10 with PAW at 480 eV and a dipole correction, on two stoichiometric slabs that meet at one interface, in vacuum. Each slab is about 12 Å thick. The learned potential PET-MAD, with D3, thins the strained film, relaxes each slab's far face, and searches the placings of a few stored endings. It moves a magnetic metal, and some other magnets, only as a whole, and those thin as a usual metal does. For up to three pairs of endings, DFT then relaxes up to 6 Å on each side of the interface, with the rest of the film rigid, and the same atoms of each slab alone. The values are those of the pair with the highest work of separation less the cost of its two cuts, which is the potential's less what the bare slabs gain in DFT. The crystals were relaxed once beforehand in VASP's r²SCAN+rVV10, and PET-MAD ranked their faces.", "check_against_measurements": {"summary": "The works were compared with published values for 30 pairs. The 6 pairs of solid elements, whose values rest on estimated surface energies, were 0.27 J/m² off (root mean square), but the 24 of a metal on a carbide, nitride or boride, mostly measured as liquid drops and then raised by 28% (the median by which the solid metals' calculated surface energies exceed their liquids' measured surface tensions), were 1.3 J/m² too high on average, and their differences hardly beat predicting none (1.15 against 1.26 J/m²). The work functions of 41 faces, nearly all of elements, were 0.31 eV off, and 0.11 eV too low on average. Works between other compounds, and the distance, are unchecked. About a fifth of the library was added after this comparison: most of its magnets, ordered alloys and semimetals, every crystal of over 24 atoms, and those with Pr, Nd or a noble gas.", "properties": {"work of separation": {"bar": "missed, with an error in a change of 1.18 J/m², against a bar of 0.45 and 1.44 for predicting no change", "least_change_taken_as_resolved": "1.45 J/m²"}, "contact potential": {"bar": "missed, with an error in a change of 0.41 eV, against a bar of 0.30 and 0.82 for predicting no change", "least_change_taken_as_resolved": "0.45 eV"}}}, "no_result": "In the learned potential PET-MAD the two crystals' atoms mix at once, so the search found no abrupt interface."}